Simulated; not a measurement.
{"formula": "Cs2Y2US6", "space_group": "C2/m", "property": "refractive index and optical absorption", "method": {"name": "r²SCAN+rVV10 by independent particles, moved to HSE06's gap, without excitons, local fields, phonons or spin–orbit coupling", "program": "dft", "known_error": "We have no test on magnets, and in our tests on 54 other crystals with direct gaps over 1.2 eV, it missed the refractive index measured below the gap by 3% on average."}, "notes": ["Spin–orbit coupling, which is left out, splits a partly filled f shell, and may change the gap and this spectrum markedly.", "The onsets share the error of HSE06's gap. We have no test on such magnets, and in our tests on four magnetic dioxides of actinides HSE06 missed the measured gap by 0.3 eV on average.", "The remaining notes are on the crystal's structure and ground state.", "A partly filled 5f shell has several states in r²SCAN, and a calculation can end in one that is up to 0.1 eV per atom above the lowest, with another gap and another ranking of the magnetic orders.", "The ground state's moments on uranium are the spins alone, without the orbital moments that spin–orbit coupling brings. The real moments on uranium, and their order, may be quite different, or they may vanish.", "r²SCAN puts the filled 5f levels of uranium too high and the empty ones too low, so the real gap may be much wider than r²SCAN's.", "With spin–orbit coupling a gap in r²SCAN+rVV10 is usually too narrow, so it needn't be nearer the real one than the gap without.", "r²SCAN+rVV10 can choose the wrong magnetic order, or give one to a crystal that really has none."], "caution": "Some of these results are doubtful; see the notes after them.", "values": {"refractive_index_at_long_wavelengths": 2.03, "electronic_permittivity": 4.13, "refractive_index_at_589_nm": 2.1, "refractive_index_at_589_nm_by_polarisation": {"perpendicular to the ab plane": 2.01, "at 6° from a": 2.14, "nearly perpendicular to the ac plane": 2.15}, "birefringence_at_long_wavelengths": 0.113, "birefringence_at_589_nm": 0.137, "abbe_number": 20, "onset_of_direct_absorption_at_1_per_μm_eV": 2.9, "onset_above_band_gap_eV": 0.06, "onset_of_direct_absorption_at_10_per_μm_eV": 4.6, "direct_absorption_at_589_nm_per_μm": 0, "efficiency_of_an_ideal_solar_cell_0.5_μm_thick_by_direct_absorption_percent": 3.0}, "structure": {"cell": {"a": 6.96, "b": 12.091, "c": 8.495, "beta": 106.2}, "sites": [["Cs", "4g", 0, 0.1682, 0], ["Y", "4h", 0, 0.3333, 0.5], ["U", "2c", 0, 0, 0.5], ["S", "4i", 0.2686, 0, 0.3216], ["S", "8j", 0.225, 0.1657, 0.6787]], "relaxed_in": "r²SCAN+rVV10", "starting_structure": "a calculated one from the Alexandria database"}, "ground_state": {"method": "r²SCAN+rVV10", "program": "dft", "energy_above_hull_meV_per_atom": 0, "magnetic_order": "antiferromagnetic"}, "notes_on_the_results": {"notes": ["Every transition is moved up by 1.87 eV, which makes the least direct gap 2.85 eV, as in HSE06. That is also its band gap, to within 0.02 eV.", "The transition across r²SCAN+rVV10's least direct gap is forbidden or nearly so: its Kane energy 2|p|²/m is under 0.01 eV. The first transition at that point whose mean Kane energy is 1 eV or more lies 2.49 eV higher.", "Some polarisation reaches 1 per μm at 2.86 eV, but from 3.01 to 3.19 eV none does, and only at 3.57 eV do they all. The first polarisation lies at 6° from a and the last at 26° from c, 83° apart. In between, the strongest absorption falls back to 0.08 per μm, at 3.05 eV.", "Up to 10 eV, the mean ε₂, smoothed by 0.1 eV, has peaks of 0.62 at 3.7 eV, 4.9 at 5.7 eV and 6.6 at 9.2 eV.", "Sunlight (AM1.5G) offers 2.8 mA/cm² above the band gap of 2.84 eV, of which a film 500 nm thick on a mirror, with no reflection at its front, absorbs 1.3. With only the radiative loss of a perfect absorber with that gap, a film's efficiency would be 3.0%. That is as uncertain as the absorption near the edge.", "The shift exceeds the gap that it corrects, so the strength of the absorption near the edge is uncertain. Where that absorption is strong, the index is uncertain too, even at long wavelengths. In a magnet one shift for all transitions is crude, and those within an ion's own shell, which colour many such crystals, are missing. Its magnetic order, with its orbitals, has less symmetry than the given structure, and so adds to any difference between polarisations. Domains, or warmth, would average that part out. With uranium, spin–orbit coupling could lower the edge by anything from almost nothing to about 1.2 eV, and no value from this spectrum is corrected for that. If p, d or f levels of uranium form a band edge, spin–orbit coupling mixes them, which can brighten a weak or forbidden transition, though not one that parity forbids, and can shrink the spread between polarisations. r²SCAN+rVV10 misplaces the f levels of uranium, so the transitions from or to them are unreliable.", "A weaker band lies below the main absorption, and the onset at 1 per μm may be either's.", "The remaining notes are on the crystal's structure and ground state.", "In its magnetic order, a distortion strains the crystal by up to 0.3%, which is averaged out in the structure that is given."]}, "run_times": {"this_property": ["HSE06 single point with band energies, 2 runs (22 atoms, 12 k-points, bands at 8 k-points, spin-polarised): 15 to 33 min each on 32 vCPUs.", "PBEsol+U single point, 2 runs (22 atoms, 6 k-points, spin-polarised): 10 s to 2.2 min each on 4 vCPUs (AMD EPYC).", "PBEsol+U search for the lowest filling of the orbitals (22 atoms, 6 k-points, spin-polarised, light settings): 3.7 min on 4 vCPUs (AMD EPYC).", "r²SCAN+rVV10 single point with independent-particle optics, with its SCF unconverged (22 atoms, 64 k-points, 163 empty bands, spin-polarised): 6.4 min on 16 vCPUs (Intel Xeon).", "r²SCAN+rVV10 single point with independent-particle optics (22 atoms, 64 k-points, 163 empty bands, k·p interpolation between the k-points, spin-polarised): 18 min on 32 vCPUs (AMD EPYC).", "r²SCAN+rVV10 single point with independent-particle optics (22 atoms, 64 k-points, 1 k-point for the optics, 80 empty bands, spin-polarised): 16 min on 16 vCPUs (Intel Xeon).", "Together these used 42 vCPU-hours."]}}